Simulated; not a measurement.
{"formula": "Sr3(PO4)2", "space_group": "R-3m", "property": "elastic stiffness", "method": {"name": "r²SCAN, from the stresses under strains of about 1% with the atoms relaxed, at 0 K", "program": "dft", "known_error": "In our tests of r²SCAN on semiconductors and insulators without moments, the bulk modulus was typically 6% from the measured one (167 crystals), and the shear modulus 4%, mostly too high (57)."}, "notes": ["The constants are the independent ones, in Voigt's notation, with x along a and y in the plane of a and b.", "The first three moduli are a polycrystal's, as Hill's means of Reuss's and Voigt's bounds, and they give the sound speeds and the Debye temperature. The hydrostatic bulk modulus is a single crystal's, in the limit of zero pressure. The minimum conductivity is Cahill's estimate of what vibrations alone would carry in the same solid fully disordered, at high temperature, and isn't the crystal's.", "An elastically stable crystal can still have unstable vibrations.", "The remaining notes are on the crystal's structure and ground state.", "The gap in r²SCAN is typically 20 to 30% too narrow, by our tests."], "values": {"bulk_modulus_GPa": 96.5, "shear_modulus_GPa": 49.4, "young_modulus_GPa": 127, "poisson_ratio": 0.28, "elastically_stable": true, "elastic_constants_GPa": {"C11": 159, "C12": 65.9, "C13": 55.0, "C33": 201, "C44": 47.2, "C14": -10.7}, "density_g_per_cm3": 4.52, "hydrostatic_bulk_modulus_GPa": 96.2, "bulk_modulus_bounds_GPa": [96.2, 96.8], "shear_modulus_bounds_GPa": [47.7, 51.1], "universal_anisotropy_index": 0.36, "bulk_over_shear_modulus": 1.95, "young_moduli_along_x_y_z_GPa": [121, 121, 174], "linear_compressibilities_along_x_y_z_per_TPa": [3.73, 3.73, 2.93], "longitudinal_sound_speed_km_per_s": 5.99, "transverse_sound_speed_km_per_s": 3.3, "mean_sound_speed_km_per_s": 3.68, "debye_temperature_K": 469, "minimum_lattice_thermal_conductivity_W_per_m_K": 1.3}, "measured": ["The measured bulk modulus is 89.5 GPa, with a fitted pressure derivative of 6.57, at room temperature, by x-ray diffraction under pressure (Zhai et al., Physics and Chemistry of Minerals, 2011).", "A bulk modulus that is fitted to volumes under pressure depends on how fast the fit lets it rise with pressure, and can be off by several per cent. At room temperature it also tends to lie below its value at 0 K.", "Measured: density 4.53 g/cm³ (trigonal)."], "structure": {"cell": {"a": 5.391, "c": 19.821}, "sites": [["Sr", "3a", 0, 0, 0], ["Sr", "6c", 0, 0, 0.2066], ["P", "6c", 0, 0, 0.4067], ["O", "6c", 0, 0, 0.3294], ["O", "18h", 0.156, 0.844, 0.5668]], "relaxed_in": "r²SCAN", "starting_structure": "a measured one from the Crystallography Open Database"}, "ground_state": {"method": "r²SCAN", "program": "dft", "energy_above_hull_meV_per_atom": 0, "magnetic_order": "none"}, "run_times": {"this_property": ["r²SCAN relaxation in a fixed cell for the elastic constants, 4 runs (13 atoms, 128 k-points, 5 steps): 5 to 11 s each on 16 vCPUs (AMD EPYC), summing to 36 s.", "r²SCAN relaxation in a fixed cell for the elastic constants (13 atoms, 128 k-points, 2 steps): 9 s on 4 vCPUs (AMD EPYC).", "Together these used 10 vCPU-minutes."]}}